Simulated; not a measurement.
{"formula": "NiRuIr2", "space_group": "P4/mmm", "property": "Mössbauer parameters", "of": {"nucleus": "99Ru"}, "method": {"name": "r²SCAN", "program": "dft", "known_error": "In our tests its isomer shifts missed 11 measured ones by 0.06 mm/s on average, of a range of 1.9."}, "notes": ["The parameters are for atoms at rest. Velocities are for the γ ray of 89.4 keV. The coupling is eQVzz, for the excited level's tabulated quadrupole moment Q of +231 mb (Stone, IAEA, INDC(NDS)-0833, 2021).", "The hyperfine field rests on the calculated magnetic order, leaves out its orbital and dipolar parts, which can be as large, and isn't given as a value. In our tests on two oxides, with parallel spins, it was 0.9 and 2.9 times the measured one.", "The isomer shift is against Ru metal, from the density at the nucleus by a straight line that is fitted to the measured shifts of 11 sites. Four of those are complex ions, which we calculated in salts of our own choice. We haven't compared this nucleus's calculated couplings with measured ones.", "Spin–orbit coupling is left out, which can move the gradients at and beside Ir. In our tests it moved some heavy elements' by next to nothing, and Bi's in Bi₂Se₃ by over half.", "The gradients are those of the magnetic state, whose order, uneven filling of the orbitals or slight distortion can give a site a gradient or an asymmetry that the structure's symmetry forbids.", "The remaining notes are on the crystal's structure and ground state.", "r²SCAN can give a metal moments that are too large, or that the real one lacks, and can choose the wrong order."], "values": {"sites": {"Ru": {"isomer_shift_mm_per_s": -0.09, "quadrupole_coupling_mm_per_s": -0.09, "Vzz_1e21_V_per_m2": -1.22, "asymmetry": 0, "Vzz_axis": "along c", "contact_hyperfine_field_T": null}}}, "structure": {"cell": {"a": 2.687, "c": 7.301}, "sites": [["Ni", "1a", 0, 0, 0], ["Ru", "1b", 0, 0, 0.5], ["Ir", "2h", 0.5, 0.5, 0.2432]], "relaxed_in": "r²SCAN", "starting_structure": "a calculated one from the Alexandria database"}, "ground_state": {"method": "r²SCAN", "program": "dft", "energy_above_hull_meV_per_atom": 40, "magnetic_order": "ferromagnetic"}, "notes_on_the_results": {"notes": ["At Ru the calculation gives a contact hyperfine field of −1.1 T, counted as positive along the crystal's net spin moment.", "By Löwdin's projections, Ru's d orbitals hold 7.18 electrons, and dxy + dx²−y² − (dxz + dyz)/2 − dz² is +0.03, with z along the axis of Vzz. These counts move charge from anions to cations, so they compare only between sites with like neighbours, and to about 0.03 electron. A positive imbalance makes Vzz more positive, but uneven p orbitals, which aren't counted, often outweigh it."]}, "run_times": {"this_property": ["r²SCAN single point with electric field gradients, 2 runs (4 atoms, spin-polarised): 53 s (7,200 k-points) and 1.8 min (18,502 k-points) on 16 vCPUs (Intel Xeon).", "r²SCAN single point (4 atoms, 3,888 k-points, spin-polarised): 3.4 min on 4 vCPUs (Intel Xeon).", "Together these used 56 vCPU-minutes."]}}